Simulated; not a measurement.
{"material": "amorphous SiO₂/largely crystalline HfO₂ with an oxide layer of 75% Li and 25% Na", "family": "dipole layers between amorphous silica and largely crystalline hafnia", "design": {"dopant": "Li", "codopant": "Na", "share": 25}, "added_cations_1e14_per_cm2": {"Li": 5.44, "Na": 1.81}, "method": "Learned potentials made this structure. NEP89 quenched the two films, and PET-MAD relaxed them, and then, with every mass set to 25 u, melted the middle of the stack at 5000 K, held it at 3200 K for 4.5 ps, cooled it to 1400 K in 9 ps and then to 100 K, and relaxed it. r²SCAN at 500 eV (PAW, Γ point, dipole correction) then relaxed it for up to 12 steps, towards 0.12 eV/Å. Atoms tagged 0 stayed where the potentials put them, and those tagged 2 moved as one body. The undoped stacks' and crystalline oxides' values were calculated beforehand in the DFT code, with the same PAW files. A threshold shift is the vacuum step of a blank, which is the same stack with a layer of HfO₂, less this stack's.", "check_against_measurements": "This method missed its check: for six elements, differences between mean shifts were 0.32 V off, where 0.25 was allowed and predicting no change gives 0.44. That supports a large change's direction, and not its size. The other quantities are unchecked. No measured shift was compared for Li. No measured shift was compared for Na.", "limits": "There is no silicon channel, gate metal or fixed charge, and the layer was put at the interface by hand. The potentials have no explicit long-range electrostatics. PET-MAD's energies favour large dipoles more than r²SCAN's do, so it probably exaggerates differences between layers. The slab's free faces can set its gap. The melt's height is fixed by an assumed volume for each oxide, which the added thickness mostly repeats.", "note": "This is one small glass. Its step scatters from glass to glass by 0.6 to 1.2 V, depending on the layer, so only the mean of many is a prediction. A state's shares are as the DFT code divides it among the atoms, and another division would give other shares.", "zero_of_the_shifts": "The blank only adds HfO₂ to HfO₂, which should shift nothing, yet its vacuum step lies 0.26 ± 0.05 V from that of the stack with no layer, for an unknown cause. So the zero of these shifts is unsure by about that much, and those from the blank were mostly more negative than the measured ones.", "threshold_shift_of_all_cells_V": {"mean": -1.028, "standard_error": 0.078, "cells": 127, "mean_from_the_stack_with_no_layer": -0.762}, "r2SCAN": {"vacuum_step_hafnia_less_silica_eV": 0.392, "slab_gap_eV": 3.846, "highest_filled_state_shares": {"O": 0.95, "Si": 0.0, "Hf": 0.05, "Li": 0.0, "Na": 0.0}, "lowest_empty_state_shares": {"O": 0.69, "Si": 0.24, "Hf": 0.0, "Li": 0.03, "Na": 0.04}, "threshold_shift_V": -1.757, "largest_force_left_eV_per_angstrom": 0.105, "dopants": {"Li": {"effective_coordination_number": 2.59, "oxygen_bond_angstrom": 1.919, "share_of_its_oxygens_on_Si": 0.53, "share_of_its_oxygens_on_Hf": 0.53}, "Na": {"effective_coordination_number": 4.72, "oxygen_bond_angstrom": 2.492, "share_of_its_oxygens_on_Si": 0.73, "share_of_its_oxygens_on_Hf": 0.36}}, "Si_O_Si_bridges": 44, "oxygens_on_one_Si": 8, "O_O_bonds": 0}, "structure_from_the_learned_potentials": {"cell_angstrom": [10.5, 10.5, 28.0], "elements": "O O O O O Si Si O Si Si Si Si O O O O O O Si O O O Si O Si Si O Si Si O O O O O O Si O O O O Si O O O O Si Si Si O O O Si Si Si O O O O O O O Si O O O Si O O Si Si O O Hf O O O Hf Hf O O O O Hf O O Hf O O Hf O Hf O O O Hf O O O O O Hf Hf O O O O O O O Hf O O O O O O O Hf Hf Hf Hf O O O O O Hf O O Hf Hf O O Hf Hf O O Hf Hf O Hf Hf O O Li Li Na O Li Na Li O O Li Li O", "tags": "000111011101001011000011101100111010001100010100101011000010011110001111122112112121112111222211122221122222211211121122211122222212112112111221111111111111", "positions_angstrom": [[0.65, 7.372, 8.868], [7.923, 1.244, 9.096], [8.606, 9.774, 6.083], [0.657, 3.826, 11.789], [2.729, 9.326, 10.752], [8.266, 6.419, 10.091], [7.054, 9.508, 6.526], [7.12, 6.124, 11.205], [8.002, 2.865, 9.486], [6.131, 4.8, 11.102], [3.577, 5.791, 7.458], [2.727, 8.045, 11.813], [9.646, 9.429, 8.391], [1.666, 3.479, 5.531], [8.963, 7.859, 10.381], [0.365, 2.667, 7.63], [9.018, 4.768, 12.914], [0.319, 9.734, 14.627], [6.63, 6.561, 7.261], [2.725, 1.775, 7.153], [2.504, 6.864, 6.859], [7.392, 6.573, 8.706], [4.493, 9.372, 13.691], [1.768, 1.327, 11.49], [6.338, 2.916, 13.427], [6.426, 0.661, 8.834], [5.8, 0.387, 10.308], [9.627, 4.229, 11.544], [10.016, 9.482, 6.823], [9.395, 3.806, 5.759], [9.056, 2.924, 10.704], [9.431, 5.338, 10.3], [7.346, 9.603, 12.116], [0.58, 0.2, 6.64], [6.905, 1.799, 12.365], [1.262, 1.297, 7.643], [8.175, 3.65, 8.072], [7.003, 2.709, 5.832], [6.672, 3.657, 10.085], [4.836, 5.562, 10.522], [0.353, 3.848, 6.483], [1.536, 0.612, 9.071], [5.041, 6.431, 7.55], [4.98, 0.125, 12.749], [3.737, 4.37, 6.713], [1.683, 9.016, 14.33], [5.783, 1.675, 6.142], [3.136, 2.977, 6.148], [5.034, 4.517, 16.357], [4.432, 2.27, 5.414], [4.184, 8.146, 12.549], [7.929, 3.869, 6.485], [3.246, 5.279, 10.449], [1.62, 0.025, 10.559], [6.676, 9.743, 8.099], [6.801, 7.912, 6.356], [5.627, 1.62, 7.776], [6.175, 0.134, 5.7], [1.53, 8.245, 12.857], [0.434, 5.36, 7.1], [0.163, 8.031, 6.406], [10.205, 8.524, 9.577], [0.241, 9.591, 10.715], [5.814, 4.196, 12.541], [2.554, 6.55, 11.201], [0.928, 6.899, 7.312], [2.892, 5.455, 8.89], [7.207, 5.324, 6.374], [6.357, 0.337, 11.905], [1.97, 2.908, 12.01], [2.998, 3.791, 11.035], [2.391, 2.812, 13.525], [9.94, 2.423, 16.999], [1.463, 0.051, 20.573], [10.208, 8.156, 22.583], [6.752, 6.459, 18.818], [6.904, 7.512, 17.017], [3.211, 1.468, 21.056], [2.322, 7.885, 15.303], [1.184, 1.396, 16.73], [6.712, 0.098, 22.527], [7.122, 6.54, 15.135], [10.209, 6.716, 21.059], [10.157, 0.942, 18.841], [5.174, 1.44, 16.893], [8.204, 4.802, 18.549], [4.959, 7.831, 20.769], [3.449, 9.57, 17.739], [1.6, 0.201, 18.283], [3.194, 1.224, 19.0], [4.96, 9.304, 22.158], [8.471, 5.303, 20.573], [3.21, 0.099, 22.529], [8.457, 7.829, 20.771], [8.783, 5.019, 15.026], [10.288, 6.458, 18.935], [10.21, 3.814, 18.471], [6.706, 8.157, 22.586], [4.96, 2.582, 20.766], [6.711, 5.347, 22.528], [4.96, 4.054, 22.156], [1.449, 4.95, 18.587], [3.149, 6.579, 18.952], [10.213, 5.348, 22.533], [3.21, 5.349, 22.531], [3.211, 8.159, 22.583], [8.471, 0.051, 20.573], [1.462, 5.301, 20.574], [10.212, 0.097, 22.531], [10.269, 7.285, 17.027], [6.447, 9.306, 17.988], [8.46, 2.58, 20.771], [1.542, 6.096, 16.967], [1.05, 8.79, 17.689], [8.579, 0.943, 16.703], [1.459, 7.829, 20.772], [6.396, 3.898, 18.484], [2.951, 7.736, 17.219], [3.208, 6.719, 21.058], [6.708, 6.718, 21.059], [1.46, 9.304, 22.158], [10.082, 6.538, 15.146], [8.192, 3.643, 16.796], [3.028, 10.014, 14.129], [4.965, 0.055, 20.572], [10.212, 2.907, 22.58], [8.46, 9.303, 22.158], [6.708, 2.908, 22.582], [1.463, 2.58, 20.769], [1.462, 4.053, 22.158], [8.239, 10.408, 18.374], [3.212, 2.907, 22.582], [8.53, 6.098, 17.082], [4.788, 5.162, 18.311], [6.709, 1.47, 21.057], [10.381, 3.605, 15.42], [8.742, 8.718, 17.099], [8.463, 4.053, 22.157], [4.974, 0.274, 18.386], [6.812, 1.167, 18.992], [6.209, 2.981, 16.321], [10.211, 1.466, 21.056], [4.961, 5.304, 20.572], [3.158, 4.031, 18.408], [3.716, 1.513, 13.984], [6.93, 7.96, 13.904], [1.487, 5.327, 14.734], [4.86, 6.971, 16.986], [5.3, 6.007, 15.262], [5.825, 8.172, 10.73], [9.436, 10.04, 15.711], [5.524, 8.818, 14.734], [7.394, 3.461, 14.516], [1.32, 2.289, 14.95], [9.218, 9.445, 12.132], [5.252, 2.372, 14.452]]}, "structure_after_r2SCAN": {"cell_angstrom": [10.5, 10.5, 28.0], "elements": "O O O O O Si Si O Si Si Si Si O O O O O O Si O O O Si O Si Si O Si Si O O O O O O Si O O O O Si O O O O Si Si Si O O O Si Si Si O O O O O O O Si O O O Si O O Si Si O O Hf O O O Hf Hf O O O O Hf O O Hf O O Hf O Hf O O O Hf O O O O O Hf Hf O O O O O O O Hf O O O O O O O Hf Hf Hf Hf O O O O O Hf O O Hf Hf O O Hf Hf O O Hf Hf O Hf Hf O O Li Li Na O Li Na Li O O Li Li O", "tags": "000111011101001011000011101100111010001100010100101011000010011110001111122112112121112111222211122221122222211211121122211122222212112112111221111111111111", "positions_angstrom": [[0.65, 7.372, 8.868], [7.923, 1.244, 9.096], [8.606, 9.774, 6.083], [0.665, 3.837, 11.768], [2.7, 9.268, 10.679], [8.26, 6.395, 10.095], [7.054, 9.508, 6.526], [7.109, 6.102, 11.204], [8.017, 2.851, 9.477], [6.133, 4.767, 11.1], [3.577, 5.791, 7.458], [2.675, 7.979, 11.739], [9.646, 9.429, 8.391], [1.666, 3.479, 5.531], [8.971, 7.826, 10.38], [0.365, 2.667, 7.63], [8.906, 4.641, 12.822], [0.156, 9.558, 14.481], [6.63, 6.561, 7.261], [2.725, 1.775, 7.153], [2.504, 6.864, 6.859], [7.392, 6.573, 8.706], [4.408, 9.266, 13.651], [1.755, 1.294, 11.49], [6.251, 2.774, 13.324], [6.426, 0.661, 8.834], [5.731, 0.346, 10.253], [9.626, 4.177, 11.493], [10.016, 9.482, 6.823], [9.395, 3.806, 5.759], [9.124, 2.866, 10.636], [9.416, 5.302, 10.262], [7.265, 9.494, 12.017], [0.58, 0.2, 6.64], [6.836, 1.694, 12.247], [1.262, 1.297, 7.643], [8.175, 3.65, 8.072], [7.003, 2.709, 5.832], [6.701, 3.642, 10.08], [4.836, 5.513, 10.503], [0.353, 3.848, 6.483], [1.536, 0.612, 9.071], [5.041, 6.431, 7.55], [4.892, -0.003, 12.678], [3.737, 4.37, 6.713], [1.547, 8.87, 14.215], [5.783, 1.675, 6.142], [3.136, 2.977, 6.148], [4.876, 4.23, 16.2], [4.432, 2.27, 5.414], [4.112, 8.045, 12.504], [7.929, 3.869, 6.485], [3.245, 5.218, 10.441], [1.61, -0.002, 10.551], [6.676, 9.743, 8.099], [6.801, 7.912, 6.356], [5.627, 1.62, 7.776], [6.175, 0.134, 5.7], [1.425, 8.185, 12.704], [0.434, 5.36, 7.1], [0.163, 8.031, 6.406], [10.197, 8.52, 9.582], [0.216, 9.601, 10.701], [5.77, 4.117, 12.504], [2.522, 6.472, 11.168], [0.928, 6.899, 7.312], [2.892, 5.455, 8.89], [7.207, 5.324, 6.374], [6.269, 0.228, 11.846], [1.951, 2.876, 12.002], [2.996, 3.725, 11.01], [2.332, 2.792, 13.526], [9.734, 2.174, 16.867], [1.22, -0.227, 20.382], [9.964, 7.878, 22.392], [6.523, 6.206, 18.628], [6.652, 7.282, 16.84], [2.967, 1.19, 20.866], [2.164, 7.673, 15.113], [0.994, 1.189, 16.572], [6.468, -0.18, 22.337], [6.883, 6.306, 14.966], [9.965, 6.438, 20.869], [9.913, 0.692, 18.642], [4.937, 1.164, 16.667], [7.997, 4.564, 18.383], [4.716, 7.553, 20.579], [3.213, 9.325, 17.537], [1.38, -0.047, 18.105], [2.964, 0.968, 18.807], [4.716, 9.026, 21.967], [8.227, 5.025, 20.383], [2.966, -0.179, 22.339], [8.213, 7.551, 20.581], [8.608, 4.831, 14.942], [10.031, 6.202, 18.75], [10.005, 3.56, 18.336], [6.462, 7.879, 22.395], [4.716, 2.304, 20.575], [6.468, 5.069, 22.338], [4.716, 3.776, 21.966], [1.23, 4.712, 18.392], [2.914, 6.31, 18.763], [9.969, 5.07, 22.342], [2.966, 5.071, 22.34], [2.967, 7.881, 22.393], [8.227, -0.227, 20.383], [1.219, 5.023, 20.383], [9.968, -0.181, 22.34], [10.034, 7.076, 16.876], [6.2, 9.052, 17.82], [8.217, 2.302, 20.58], [1.3, 5.889, 16.781], [0.825, 8.555, 17.506], [8.341, 0.716, 16.515], [1.216, 7.551, 20.582], [6.18, 3.638, 18.329], [2.732, 7.481, 17.056], [2.965, 6.441, 20.868], [6.464, 6.44, 20.869], [1.217, 9.026, 21.968], [9.86, 6.393, 14.973], [8.01, 3.378, 16.692], [2.917, 9.868, 14.074], [4.721, -0.223, 20.382], [9.968, 2.629, 22.39], [8.217, 9.025, 21.968], [6.465, 2.63, 22.392], [1.219, 2.302, 20.579], [1.219, 3.775, 21.968], [7.993, 10.164, 18.182], [2.969, 2.629, 22.392], [8.311, 5.853, 16.892], [4.568, 4.891, 18.129], [6.466, 1.192, 20.867], [10.224, 3.462, 15.348], [8.496, 8.491, 16.913], [8.22, 3.775, 21.967], [4.733, 0.026, 18.191], [6.57, 0.921, 18.784], [6.052, 2.695, 16.211], [9.968, 1.188, 20.866], [4.718, 5.026, 20.381], [2.924, 3.781, 18.188], [3.551, 1.389, 14.031], [6.765, 7.747, 13.806], [1.283, 5.262, 14.538], [4.622, 6.702, 16.784], [5.1, 5.696, 15.103], [5.764, 8.096, 10.682], [9.203, 9.815, 15.533], [5.454, 8.724, 14.683], [7.319, 3.23, 14.422], [1.238, 2.323, 14.969], [9.168, 9.358, 12.194], [5.138, 2.207, 14.293]]}, "run_times": ["melt and quench of 2 cells with the learned potential PET-MAD, 64 runs (156 atoms): 2,222 to 4,991 s each on 4 vCPUs (AMD EPYC, Intel Xeon).", "r²SCAN relaxation, 127 runs (156 atoms): 95 to 758 s each on 16 vCPUs (AMD EPYC, Intel Xeon).", "HSE06 single point, 4 runs (156 atoms): 324 to 595 s each on 16 vCPUs (AMD EPYC, Intel Xeon)."]}